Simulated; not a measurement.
{"step": "NiCl* → Ni* + Cl*", "covered_by": "CH*, 6 in the cell, or 6.4 a nm²", "face": "NiAl(110)", "about": "Part of a network of reactions for the thermal atomic layer deposition of NiAl on itself. The slab was cut from the crystal at rev-vdW-DF2's lattice (a = 2.881 Å), and is 6.2 Å thick, with its lowest 50% of atoms held and Al and Ni outermost. In rev-vdW-DF2 it had the lowest surface energy of 8 endings of 5 low-index faces that aren't polar, each in its smallest cell, at chemical potentials midway between those of the film's equilibria with its two neighbouring solids. In rev-vdW-DF2's tests of this slab with Cl, CO and an adatom, a finer k-mesh than the energies' moved an energy of adsorption by up to 0.02 eV (1.2%), a wider cell (where the site was the same) by 0.01 eV (1.1%), and more held layers by 0.04 eV (2.9%), where the percentages are of those energies' mean size.", "method": "Plane-wave PAW DFT in our DFT code. rev-vdW-DF2 made the structures and vibrations, from starts that learned potentials proposed, and r²SCAN+rVV10, optB88-vdW and RPBE are single points on those structures. optB88-vdW is close kin to rev-vdW-DF2, so their agreement shows little. RPBE has no dispersion, so it binds large fragments too weakly, to the slab and to each other. A star marks what is adsorbed. Energies are electronic, with no zero-point energy unless they say so. PET-MAD ran with D3 dispersion. The slab is Al32Ni32, with its lowest 32 atoms held, in a cell of 0.94 nm² by 22.5 Å, with a dipole correction. Its k-mesh is 2×2 shifted for structures and 3×3 for energies, which are extrapolated from a Gaussian smearing of 0.2 eV. Each energy had a search for lower electronic states. rev-vdW-DF2's also tested for a magnet, and the other methods have spin only where it found one. In a bond or a structure the slab's atoms are marked (s) and the layer's (l), and z is from the slab's highest atom under the layer alone. Atoms count as bonded within 1.22 times the sum of their covalent radii plus 0.1 Å, and hollows of different stacking aren't told apart. Wavenumbers are with the slab held still, so by the reduced mass the stretch of a bond to one of its atoms is too low, by up to about half where that atom is much the lighter. The layer is held still too, so the stretch of a heavy atom's bond to one of its light atoms can be several times too low. The layer's copies are spectators, and whatever the equation names is added to them. Every structure has that same count, which stay whole on the slab but are arranged anew, and its energy is taken against the layer alone, as its own search arranged it, which needn't be the lowest way. What is added can squeeze the spectators into the rest of a small cell, which can cost more than on a wide face at this coverage. Only a metal atom that is added, bare or in a complex, may bond to spectators, and not if one of its ligands is their like. Any other bond to one counts as another species, and so as another step. Whether such a layer would form, or last at a process's temperature, isn't tested here. Each reactant and product is at its lowest found, in a cell of its own with the whole layer.", "the_layer_alone_in_rev-vdW-DF2": {"copies_by_their_bonds": {"C to 2 Al and 2 Ni": 4, "C to 1 Al and 2 Ni": 2}}, "search": "The learned potential PET-MAD began 18 scans and 40 guesses with the bonds half made, tried tops in 64 further arrangements of the spectators, and refined the lowest. DFT tried 3 of its lowest paths, and a lower one may exist. Moves between sites, of the spectators too, are taken to be faster than the step.", "known_errors": ["Against 15 barriers of small molecules on Ru, Rh, Ir and NiAl, derived from measurements (three are those of functionals that match molecular beams, one of them RPBE), the mean absolute error was 0.41 eV (46% of the mean size) in rev-vdW-DF2, 0.50 (55%) in r²SCAN+rVV10, 0.35 (39%) in optB88-vdW and 0.16 (18%) in RPBE. On average rev-vdW-DF2 put the 7 from the gas 0.56 eV (77%) too low, the 5 splittings on the surface 0.29 eV (31%) too low and the 3 recombinations 0.28 eV (22%) too high. In rev-vdW-DF2, 29 differences between them of over 0.2 eV (0.87 on average) were 58% off, and 86% had the right sign. So rev-vdW-DF2 missed our pass mark (0.2 eV and 25%, with differences under 50% off and 85% right in sign). RPBE met it. Trends between faces are barely tested. No measured case had a halogen, a precursor or a large ligand, or was on Mo or a silicide.", "In all 26 whole reactions that were checked against tabulated enthalpies (of metal halides, carbonyls and RuO₄), all four methods put the way from the gaseous precursor to the film too far uphill, by a mean 1.6 to 1.9 eV a molecule (47% to 57% of the mean size). Their spread doesn't show this error, and how it's shared among the steps is unknown.", "That check is of clean faces. Among spectators only two values were checked, water's binding among O on Ru and CO's barrier to burning among O on Rh (with 0.44 of a layer, against the measured 0.5), and the mean absolute error was 0.18 eV (20% of the mean size) in rev-vdW-DF2, 0.33 (37%) in r²SCAN+rVV10, 0.18 (21%) in optB88-vdW and 0.27 (30%) in RPBE. These are too few for a pass.", "A lower arrangement may exist. A fragment that is no step's reactant has seldom had such a start.", "Of 161 random states and tops on covered faces, a search twice as long from another seed found one lower by over 0.1 eV for 29 (18%), by 1.12 eV at most, and only a higher one for 25. It found one for 1 of the 2 that had none.", "In 14 random cases with no spin in the narrower cells, VASP's r²SCAN+rVV10 gave the saddles' heights over their two ends within 0.008 eV of this program's on average (1.0% of their mean size), and 0.04 eV at worst."], "outcome": "The top is a saddle that was converged on DFT's forces, with a negative curvature along its mode. DFT relaxations from its two sides gave the structures before and after it. Those could stop at 0.05 eV/Å, so either may be a shelf and no true minimum.", "top_above_the_reactants_eV": {"covered": {"rev-vdW-DF2": 0.3, "r²SCAN+rVV10": 0.3, "optB88-vdW": 0.31, "RPBE": 0.31, "range": "0.01 eV, 3% of their mean size (0.01 eV without RPBE)"}, "clean": {"rev-vdW-DF2": 0.44, "r²SCAN+rVV10": 0.49, "optB88-vdW": 0.44, "RPBE": 0.5}}, "top_above_the_products_eV": {"covered": {"rev-vdW-DF2": 0.49, "r²SCAN+rVV10": 0.37, "optB88-vdW": 0.57, "RPBE": 0.63, "range": "0.26 eV, 50% of their mean size (0.20 eV without RPBE)"}, "clean": {"rev-vdW-DF2": 0.04, "r²SCAN+rVV10": 0.08, "optB88-vdW": 0.02, "RPBE": -0.01}}, "reaction_energy_eV": {"covered": {"rev-vdW-DF2": -0.19, "r²SCAN+rVV10": -0.06, "optB88-vdW": -0.26, "RPBE": -0.32, "range": "0.26 eV, 125% of their mean size (0.20 eV without RPBE)", "signs": "agree"}, "clean": {"rev-vdW-DF2": 0.4, "r²SCAN+rVV10": 0.41, "optB88-vdW": 0.42, "RPBE": 0.51}}, "rise_of_the_top_from_the_clean_face_eV": {"rev-vdW-DF2": -0.27, "r²SCAN+rVV10": -0.37, "optB88-vdW": -0.17, "RPBE": -0.21, "range": "0.20 eV, 78% of their mean size (0.20 eV without RPBE)", "signs": "agree"}, "rates": {"about": "By transition-state theory, at kT/h over the highest in free energy of the top and the two sides, with no tunnelling, diffusion or count of equivalent paths. Where two fragments meet, a constant is per site, and is to be multiplied by both coverages. The adsorbate's atoms vibrate harmonically on a rigid slab, with imaginary modes and those under 50 cm⁻¹ raised to that, which understates the entropy of what is loosely bound. They leave out the layer's own vibrations and the entropy of its arrangements.", "°C": [200, 300, 400], "forward": {"rev-vdW-DF2_zero_point_change_to_the_top_eV": -0.01, "rev-vdW-DF2_prefactor_over_the_top_at_300_°C_per_s": "2.6e+12", "log10_rate_constant_per_s": {"rev-vdW-DF2": [9.3, 9.9, 10.3], "r²SCAN+rVV10": [9.3, 9.8, 10.2], "optB88-vdW": [9.2, 9.8, 10.2], "RPBE": [9.3, 9.8, 10.2], "range": [0.1, 0.1, 0.1], "range_without_RPBE": [0.1, 0.1, 0.1]}}, "backward": {"rev-vdW-DF2_zero_point_change_to_the_top_eV": -0.02, "rev-vdW-DF2_prefactor_over_the_top_at_300_°C_per_s": "2.9e+12", "log10_rate_constant_per_s": {"rev-vdW-DF2": [7.4, 8.3, 8.9], "r²SCAN+rVV10": [8.7, 9.4, 9.8], "optB88-vdW": [6.5, 7.6, 8.3], "RPBE": [5.9, 7.1, 7.9], "range": [2.8, 2.3, 1.9], "range_without_RPBE": [2.2, 1.8, 1.5]}}}, "in_rev-vdW-DF2": {"apart": {"NiCl*": "Ni to 2 Al and 1 Ni; Cl to 1 Ni; Ni to a spectator's C (×2)", "Ni*": "Ni to 2 Al and 1 Ni; Ni to a spectator's C (×3)", "Cl*": "Cl to 1 Al"}, "along_the_path": {"before": {"eV_against_the_top_on_the_structures_mesh": -0.08, "parting_Ni1–Cl2_Å": 2.3, "bonded": "Ni to 2 Al and 1 Ni; Cl to 1 Al and 1 Ni; Ni to a spectator's C (×2)"}, "top": {"eV_against_the_top_on_the_structures_mesh": 0.0, "parting_Ni1–Cl2_Å": 2.8, "bonded": "Ni to 2 Al and 1 Ni; Cl to 1 Al and 1 Ni; Ni to a spectator's C (×2)"}, "after": {"eV_against_the_top_on_the_structures_mesh": -0.45, "parting_Ni1–Cl2_Å": 4.42, "bonded": "Ni to 2 Al and 1 Ni; Cl to 1 Al and 2 Ni; Ni to a spectator's C (×3)"}}, "at_the_top": {"bonds_to_the_slab_Å": {"Ni1–Al(s)": [2.23, 2.67], "Ni1–Ni(s)": [2.55], "Cl2–Al(s)": [2.41], "Cl2–Ni(s)": [2.46]}, "bader_charge_e": -0.61, "bader_charges_e": {"Ni1": 0.08, "Cl2": -0.69}, "work_function_eV": {"the_layer_alone": 4.42, "with_it": 4.37}, "wavenumbers_cm-1": "61i 108 116 187 203 236", "to_the_nearest_spectators_Å": ["Ni1–C(l) 1.89", "Ni1–C(l) 2.02", "Cl2–C(l) 3.48"], "structure_Å": "Ni1 0.00 0.00 1.58; Cl2 2.02 1.91 1.93; Al(s) -0.04 0.94 -0.44; Al(s) -1.85 -1.20 0.07; Ni(s) 0.89 -1.52 -0.25; Al(s) 1.47 3.30 0.05; Ni(s) 2.45 0.95 -0.29; C(l) -0.29 -1.83 1.25; C(l) -1.22 1.54 1.12; C(l) -0.08 4.47 0.84"}}, "notes_on_the_results": {"doubts": ["NiCl*, with the layer, moves an atom of the slab by about 0.91 Å, so it doesn't simply lie on the face as that was cut.", "Cl*, with the layer, moves an atom of the slab by about 0.76 Å, so it doesn't simply lie on the face as that was cut.", "The top is taken against the reactant's rearranged layer too."]}, "run_times": ["a search for a fragment's layers with the learned potential PET-MAD (84 atoms): 922 s on 16 vCPUs (AMD EPYC).", "anneals by molecular dynamics, and relaxations with a learned potential, and not DFT (76 atoms): 112 s on one shared H100.", "relaxations with a learned potential, and not DFT (76 atoms): 1 s on one shared H100.", "rev-vdW-DF2 relaxation of a slab in our DFT code, 5 runs (76 atoms): 24 to 129 s each on 16 vCPUs (AMD EPYC, Intel Xeon).", "rev-vdW-DF2 single point on a slab in our DFT code, with a search for lower electronic states, 5 runs (76 to 78 atoms): 19 to 274 s each on 16 vCPUs (AMD EPYC, Intel Xeon).", "a search for a fragment's poses with the learned potential PET-MAD (66 atoms): 94 s on 16 vCPUs (AMD EPYC).", "a search for a step's saddles with the learned potential PET-MAD, 2 runs (66 to 78 atoms): 391 to 699 s each on 16 vCPUs (AMD EPYC).", "a search for a fragment's poses among spectators with the learned potential PET-MAD (78 atoms): 237 s on 16 vCPUs (AMD EPYC).", "rev-vdW-DF2 search for a saddle and its ends in our DFT code, with the learned potential PET-MAD choosing the steps (78 atoms): 454 s on 16 vCPUs (AMD EPYC).", "r²SCAN+rVV10 single point on a slab in our DFT code, with a search for lower electronic states, 3 runs (76 to 78 atoms): 75 to 412 s each on 16 vCPUs (AMD EPYC, Intel Xeon).", "optB88-vdW single point on a slab in our DFT code, with a search for lower electronic states, 3 runs (76 to 78 atoms): 30 to 78 s each on 16 vCPUs (AMD EPYC, Intel Xeon).", "RPBE single point on a slab in our DFT code, with a search for lower electronic states, 3 runs (76 to 78 atoms): 21 to 33 s each on 16 vCPUs (AMD EPYC).", "rev-vdW-DF2 force constants of an adsorbate by finite differences in our DFT code (78 atoms): 94 s on 16 vCPUs (AMD EPYC)."]}